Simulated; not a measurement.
{"formula": "Na2ScPuS4", "space_group": "P2/m", "property": "refractive index and optical absorption", "method": {"name": "r²SCAN by independent particles, moved to HSE06's gap, without excitons, local fields, phonons or spin–orbit coupling", "program": "dft", "known_error": "We have no test on magnets, and in our tests on 54 other crystals with direct gaps over 1.2 eV, it missed the refractive index measured below the gap by 3% on average."}, "notes": ["Spin–orbit coupling, which is left out, splits a partly filled f shell, and may change the gap and this spectrum markedly.", "The onsets share the error of HSE06's gap. We have no test on such magnets, and in our tests on four magnetic dioxides of actinides HSE06 missed the measured gap by 0.3 eV on average.", "The remaining notes are on the crystal's structure and ground state.", "A partly filled 5f shell has several states in r²SCAN, and a calculation can end in one that is up to 0.1 eV per atom above the lowest, with another gap and another ranking of the magnetic orders.", "r²SCAN puts the filled 5f levels of plutonium too high and the empty ones too low, so the real gap may be much wider than r²SCAN's.", "With spin–orbit coupling a gap in r²SCAN is usually too narrow, so it needn't be nearer the real one than the gap without.", "r²SCAN can choose the wrong magnetic order, or give one to a crystal that really has none."], "caution": "Some of these results are doubtful; see the notes after them.", "values": {"refractive_index_at_long_wavelengths": 2.31, "electronic_permittivity": 5.34, "refractive_index_at_589_nm": 2.51, "refractive_index_at_589_nm_by_polarisation": {"nearly perpendicular to the ab plane": 2.24, "along b": 2.62, "at 3° from a": 2.65}, "birefringence_at_long_wavelengths": 0.266, "birefringence_at_589_nm": 0.411, "abbe_number": null, "onset_of_direct_absorption_at_1_per_μm_eV": 2.28, "onset_above_band_gap_eV": 0.09, "onset_of_direct_absorption_at_10_per_μm_eV": 2.9, "direct_absorption_at_589_nm_per_μm": 0, "efficiency_of_an_ideal_solar_cell_0.5_μm_thick_by_direct_absorption_percent": 15.8}, "structure": {"cell": {"a": 6.84, "b": 3.914, "c": 6.952, "beta": 108.86}, "sites": [["Na", "1a", 0, 0, 0], ["Na", "1e", 0.5, 0.5, 0], ["Sc", "1f", 0, 0.5, 0.5], ["Pu", "1g", 0.5, 0, 0.5], ["S", "2m", 0.2253, 0, 0.7199], ["S", "2n", 0.2395, 0.5, 0.2727]], "relaxed_in": "r²SCAN", "starting_structure": "a calculated one from the Alexandria database"}, "ground_state": {"method": "r²SCAN", "program": "dft", "energy_above_hull_meV_per_atom": 22, "magnetic_order": "antiferromagnetic"}, "notes_on_the_results": {"notes": ["Every transition is moved up by 1.28 eV, which makes the least direct gap 2.21 eV, as in HSE06. That is also its band gap, to within 0.02 eV.", "The transition across r²SCAN's least direct gap is forbidden or nearly so: its Kane energy 2|p|²/m is under 0.01 eV. No transition at that point up to 3.0 eV higher has a mean Kane energy of 1 eV.", "Some polarisation reaches 1 per μm at 2.27 eV, and at 2.52 eV all of them do, a spread of 0.25 eV. The first polarisation lies along b and the last nearly perpendicular to the ab plane, 90° apart.", "Up to 9 eV, the mean ε₂, smoothed by 0.1 eV, has peaks of 2.9 at 3.4 eV, 6.7 at 5.0 eV and 5.8 at 7.5 eV.", "The mean index rises by 0.2606 from 656 to 486 nm, for an Abbe number of 5.8, which doesn't count, since the crystal absorbs at or near those wavelengths.", "Sunlight (AM1.5G) offers 10.8 mA/cm² above the band gap of 2.19 eV, of which a film 500 nm thick on a mirror, with no reflection at its front, absorbs 9.1. With only the radiative loss of a perfect absorber with that gap, a film's efficiency would be 15.8%. That is as uncertain as the absorption near the edge.", "The shift exceeds the gap that it corrects, so the strength of the absorption near the edge is uncertain. Where that absorption is strong, the index is uncertain too, even at long wavelengths. In a magnet one shift for all transitions is crude, and those within an ion's own shell, which colour many such crystals, are missing. With Pu, spin–orbit coupling could lower the edge by anything from almost nothing to about 1.2 eV, and no value from this spectrum is corrected for that. If p, d or f levels of Pu form a band edge, spin–orbit coupling mixes them, which can brighten a weak or forbidden transition, though not one that parity forbids, and can shrink the spread between polarisations. r²SCAN misplaces the f levels of Pu, so the transitions from or to them are unreliable.", "The remaining notes are on the crystal's structure and ground state.", "The ground state's moments on plutonium are the spins alone, without the orbital moments that spin–orbit coupling brings. The real moments on plutonium, and their order, may be quite different, or they may vanish."]}, "run_times": {"this_property": ["HSE06 single point with band energies, 2 runs (16 atoms, 24 k-points, bands at 6 k-points, spin-polarised): 6.3 to 7.3 min each on 16 vCPUs (Intel Xeon).", "PBEsol+U single point, 2 runs (16 atoms, 9 k-points, spin-polarised): 11 to 36 s each on 4 vCPUs (Intel Xeon).", "PBEsol+U search for the lowest filling of the orbitals (16 atoms, 9 k-points, spin-polarised, light settings): 88 s on 4 vCPUs (Intel Xeon).", "r²SCAN single point with independent-particle optics, 2 runs (16 atoms, 120 k-points, spin-polarised): 41 s (1 k-point for the optics, 58 empty bands) and 14 min (101 empty bands, k·p interpolation between the k-points) on 16 vCPUs.", "Together these used 7.7 vCPU-hours."]}}